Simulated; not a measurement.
{"formula": "ZnGa2VO6", "space_group": "C2/c", "property": "magnetic ordering temperature, exchange couplings and magnons", "method": {"name": "r²SCAN+U (U = 1 eV on V) fit to collinear orders' energies, with a classical Monte Carlo", "program": "The DFT code and UppASD 6.0.2", "known_error": "On oxides and fluorides with a U it was mostly too low, and came within a quarter of the measured ordering temperature for 7 of 9 in our first test but only 1 of 11 in a second, where it gave 0.1 to 2 times the measured one, and it was far too high for a ferromagnetic iodide."}, "notes": ["The couplings are from the energies of collinear orders, with the relaxed crystal held. 16 runs were made, in cells of up to 40 atoms. The k-meshes have 18 to 36 points.", "The Curie–Weiss temperature is much rougher than an ordering temperature, and can have the wrong sign where couplings compete.", "A coupling's neighbours are the number of such pairs that an atom of its first site has, on average.", "With the same couplings, quantum spins S would have mean-field and Curie–Weiss temperatures (S + 1)/S times as large as these classical ones.", "With a U the couplings and magnons may still be too strong. Classical spins order too low, which can hide that in the temperature.", "The remaining notes are on the crystal's structure and ground state.", "r²SCAN+U can choose the wrong magnetic order, or give one to a crystal that really has none.", "A U can give moments to a compound with one d electron that really has none, as it does the metal SrVO₃, and VO₂, whose ions really pair."], "structure": {"cell": {"a": 10.35, "b": 8.147, "c": 5.802, "beta": 111.09}, "sites": [["Zn", "4e", 0, 0.2039, 0.25], ["Ga", "8f", 0.2201, 0.089, 0.7616], ["V", "4e", 0, 0.5957, 0.25], ["O", "8f", 0.0889, 0.3925, 0.1352], ["O", "8f", 0.1434, 0.0452, 0.4294], ["O", "8f", 0.1455, 0.2975, 0.7471]], "relaxed_in": "r²SCAN+U (U = 1 eV on V)", "starting_structure": "a calculated one from the Alexandria database"}, "values": {"curie_temperature_K": 12, "mean_field_temperature_K": 19, "curie_weiss_temperature_K": 19, "model_keeps_the_order": true, "magnon_bandwidth_meV": 18, "spin_wave_stiffness_meV_Å2": 29, "exchange_stiffness_pJ_per_m": 0.1, "mean_spins_with_what_they_induce_μB": {"V": 1.0}, "chief_couplings": [{"pair": "V–V", "distance_Å": 3.29, "neighbours": 2, "J_meV": 1.83}, {"pair": "V–V", "distance_Å": 5.54, "neighbours": 2, "J_meV": 0.3}, {"pair": "V–V", "distance_Å": 5.8, "neighbours": 2, "J_meV": -0.09}, {"pair": "V–V", "distance_Å": 6.59, "neighbours": 4, "J_meV": 0.2}, {"pair": "V–V", "distance_Å": 7.2, "neighbours": 2, "J_meV": 0.07}, {"pair": "V–V", "distance_Å": 7.23, "neighbours": 2, "J_meV": -0.01}, {"pair": "V–V", "distance_Å": 7.45, "neighbours": 4, "J_meV": 0.0}]}, "ground_state": {"method": "r²SCAN+U", "program": "dft", "energy_above_hull_meV_per_atom": 88, "magnetic_order": "ferromagnetic"}, "notes_on_the_results": {"notes": ["They are fitted to E = −Σ J e·e over pairs of unit vectors, so a positive J favours parallel spins. There are 7 couplings, out to 7.4 Å, which take in those of longer bonds. The fit misses the energies by 0.00 meV per spin, where those energies span 4.6 meV per spin.", "All of one atom's couplings add up to: V +4.97 meV.", "In the model this order is stable against every small turn, so no spiral, canting or other order lies lower.", "The magnons are from linear spin-wave theory without anisotropy. Their stiffness is the geometric mean of three principal values that run from 26 to 34 meV Å²."]}, "run_times": {"this_property": ["r²SCAN+U single point, 2 runs (20 atoms, 36 k-points, spin-polarised): 19 to 29 s each on 4 vCPUs (AMD EPYC).", "r²SCAN+U single point, 14 runs (40 atoms, spin-polarised): from 12 s (18 k-points) to 32 s (30 k-points) on 16 vCPUs (AMD EPYC), summing to 4.3 min.", "UppASD, classical Heisenberg Monte Carlo temperature scan with the model's ground state and spin waves (2 spins and 18 couplings per cell, supercells of some thousands of spins): 32 s on 16 vCPUs (AMD EPYC).", "Together these used 81 vCPU-minutes."]}}